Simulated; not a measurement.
{"formula": "H3PO4", "space_group": "P2_1/c", "property": "effective masses", "method": {"name": "r²SCAN+rVV10 without spin–orbit coupling or phonons, as the bare bands' conductivity masses, averaged over each edge's carriers at 300 K", "program": "The DFT code and BoltzTraP2 26.3.1"}, "notes": ["A carrier's mass is the harmonic mean over directions.", "The distance to the next band is the least at one k-point, among the states within 0.1 eV of the edge.", "The remaining notes are on the crystal's structure and ground state.", "In a crystal of molecules, the gap in r²SCAN+rVV10 was typically 35 to 45% narrower than by G₀W₀ in our tests."], "caution": "Some of these results are doubtful; see the notes after them.", "structure": {"cell": {"a": 5.626, "b": 4.752, "c": 11.34, "beta": 94.64}, "sites": [["H", "4e", 0.0297, 0.1471, 0.3235], ["H", "4e", 0.226, 0.0607, 0.962], ["H", "4e", 0.355, 0.0174, 0.6731], ["P", "4e", 0.2936, 0.6857, 0.8628], ["O", "4e", 0.1841, 0.113, 0.3747], ["O", "4e", 0.2098, 0.6799, 0.2467], ["O", "4e", 0.2231, 0.6442, 0.4722], ["O", "4e", 0.4321, 0.155, 0.6196]], "relaxed_in": "r²SCAN+rVV10", "starting_structure": "a calculated one from the Materials Project"}, "values": {"electron_mass_mₑ": 0.53, "electron_masses_by_direction_mₑ": {"along b": 0.51, "at 19° from the normal to the bc plane": 0.53, "at 19° from c": 0.55}, "electron_density_of_states_mass_mₑ": 0.52, "effective_density_of_conduction_states_at_300_K_per_cm3": 9.4e+18, "conduction_bottom_at": "Γ", "distance_to_the_next_conduction_band_eV": 1.07, "hole_mass_mₑ": 4.5, "hole_masses_by_direction_mₑ": {"along [101]": 2.4, "along b": 6.8, "at 23° from a": 9.3}, "hole_density_of_states_mass_mₑ": 5.0, "effective_density_of_valence_states_at_300_K_per_cm3": 2.8e+20, "valence_top_at": "Γ", "distance_to_the_next_valence_band_eV": 0.05}, "ground_state": {"method": "r²SCAN+rVV10", "program": "dft", "energy_above_hull_meV_per_atom": 0, "magnetic_order": "none"}, "notes_on_the_results": {"on_the_method": {"known_error": "We have no test on crystals of molecules or on bands as narrow as its holes', whose masses depend strongly on the functional, and whose real carriers often hop as small polarons."}}, "run_times": {"this_property": ["r²SCAN+rVV10 single point with band energies, 6 runs (32 atoms, 32 k-points): from 6 s (bands at 56 k-points) to 16 s (bands at 320 k-points) on 16 vCPUs (AMD EPYC), summing to 66 s.", "BoltzTraP2, band interpolation and Boltzmann transport (32 atoms, 8 bands, 518 irreducible k-points): 20 s on 4 vCPUs (Intel Xeon).", "Together these used 19 vCPU-minutes."]}}